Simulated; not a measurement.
{"formula": "MnAl5", "space_group": "P-62m", "property": "magnetic ordering temperature, exchange couplings and magnons", "method": {"name": "r²SCAN linear response, with a classical Monte Carlo", "program": "The DFT code and UppASD 6.0.2"}, "notes": ["The spins are turned slightly, with all the electrons free to relax, and the energy is mapped on E = −Σ J e·e over pairs of unit vectors, so a positive J favours parallel spins.", "The model leaves out anisotropy, which can hold a collinear order against a small gain.", "The Curie–Weiss temperature is much rougher than an ordering temperature, and can have the wrong sign where couplings compete.", "A coupling's neighbours are the number of such pairs that an atom of its first site has, on average.", "The remaining notes are on the crystal's structure and ground state.", "r²SCAN can give a metal moments that are too large, or that the real one lacks, and can choose the wrong order."], "caution": "Some of these results are doubtful; see the notes after them.", "values": {"neel_temperature_K": null, "mean_field_temperature_K": null, "curie_weiss_temperature_K": -2240, "model_keeps_the_order": false, "magnon_bandwidth_meV": null, "mean_spins_with_what_they_induce_μB": {"Mn": 2.1}, "chief_couplings": [{"pair": "Mn–Mn", "distance_Å": 4.56, "neighbours": 2, "spins": "opposed", "J_meV": -13.5}, {"pair": "Mn–Mn", "distance_Å": 4.75, "neighbours": 2, "spins": "parallel", "J_meV": -56.0}, {"pair": "Mn–Mn", "distance_Å": 4.75, "neighbours": 4, "spins": "opposed", "J_meV": -24.2}, {"pair": "Mn–Mn", "distance_Å": 6.59, "neighbours": 12, "spins": "33% opposed", "J_meV": -17.9}, {"pair": "Mn–Mn", "distance_Å": 8.23, "neighbours": 6, "spins": "67% opposed", "J_meV": -5.7}, {"pair": "Mn–Mn", "distance_Å": 9.51, "neighbours": 2, "spins": "parallel", "J_meV": 7.7}, {"pair": "Mn–Mn", "distance_Å": 9.51, "neighbours": 4, "spins": "parallel", "J_meV": 0.2}, {"pair": "Mn–Mn", "distance_Å": 10.29, "neighbours": 8, "spins": "opposed", "J_meV": -5.5}, {"pair": "Mn–Mn", "distance_Å": 10.29, "neighbours": 4, "spins": "parallel", "J_meV": -3.9}, {"pair": "Mn–Mn", "distance_Å": 10.54, "neighbours": 12, "spins": "opposed", "J_meV": -5.8}]}, "structure": {"cell": {"a": 4.754, "c": 4.561}, "sites": [["Mn", "1a", 0, 0, 0], ["Al", "2c", "1/3", "2/3", 0], ["Al", "3g", 0.3209, 0, 0.5]], "relaxed_in": "r²SCAN", "starting_structure": "a calculated one from the Alexandria database"}, "ground_state": {"method": "r²SCAN", "program": "dft", "energy_above_hull_meV_per_atom": 62, "magnetic_order": "antiferromagnetic"}, "notes_on_the_results": {"notes": ["In this calculation it is a metal.", "All of one atom's couplings add up to: Mn +33.4 meV. In such a sum each counts as positive where it favours this order. The model fades them out between 12 and 24 Å, and each sum is of the faded ones, though the chief couplings are given whole. Couplings that aren't listed change these sums markedly. Pairs that the crystal's symmetry relates have different couplings in this order, which no Heisenberg model on a rigid lattice would give. One cause may be that the order strains the cell, so that the pairs' lengths differ from those listed by up to 0.05 Å. The couplings are therefore averaged, and then add up to: Mn +153 meV. In the model, parallel spins lie 366 meV per spin above this order, with the structure held.", "Cooled in UppASD, the model ends in a spiral or canted state, 35 meV per spin below this order. That gain is 31.5% of the cooled state's energy. In that state the Mn–Mn pairs at 4.75 Å that are parallel in this order have a mean cosine of −0.50, and the Mn–Mn pairs at 6.59 Å that are parallel in this order have a mean cosine of −0.50. That is for the averaged couplings. With those that were calculated, a small turn lowers this order's energy markedly, so a canted state or another order may lie lower.", "In a classical Monte Carlo (UppASD) the cooled state orders at 674 K, against 862 K in mean field. Since that state isn't the collinear order that was calculated, neither of its temperatures is given as a value. Couplings from small turns may not hold so far from the calculated order, so they suggest only that turning some spins would lower it.", "The response is on a k-mesh of 648 points, with a smearing of 0.1 eV.", "A metal's distant couplings converge slowly. In our test on 142 metals of up to 16 atoms, by the force theorem, a k-mesh 1.5 times as fine, with the couplings faded out by 36 Å, changed the mean-field temperature by a median 1%. It changed those stiffnesses and magnon speeds that we would give as values by a median 3%, and one in ten by over 14%, and it reversed the order's stability against small turns in 9 of the metals.", "The remaining notes are on the crystal's structure and ground state.", "A non-collinear magnetic order, of which none was calculated, is likely to be lower.", "In its magnetic order, a distortion strains the crystal by up to 0.5% and shifts atoms by up to 0.01 Å, which is averaged out in the structure that is given."]}, "run_times": {"this_property": ["r²SCAN single point (12 atoms, 96 k-points, spin-polarised, light settings): 11 s on 4 vCPUs (AMD EPYC).", "r²SCAN single point with exchange couplings (12 atoms, 648 k-points, spin-polarised): 9.9 min on 16 vCPUs (Intel Xeon).", "UppASD, classical Heisenberg Monte Carlo temperature scan with the model's ground state (2 spins and 640 couplings per cell, supercells of some thousands of spins): 8.6 min on 2 vCPUs (AMD EPYC).", "Together these used 2.9 vCPU-hours."]}}